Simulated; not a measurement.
{"formula": "C17H15BrO2", "space_group": "P2_1", "property": "band gap", "method": {"name": "HSE06, without phonons or spin–orbit coupling, but for the values that name the coupling", "program": "dft", "known_error": ""}, "notes": ["Coordinates of k are in the reciprocal axes of the conventional cell."], "structure": {"cell": {"a": 3.935, "b": 9.508, "c": 17.862, "beta": 92.12}, "sites": [["C", "2a", 0.0194, 0, 0.1133], ["C", "2a", 0.0364, 0.1081, 0.6548], ["C", "2a", 0.0942, 0.9825, 0.0388], ["C", "2a", 0.1265, 0.8981, 0.1658], ["C", "2a", 0.1285, 0.519, 0.7324], ["C", "2a", 0.1258, 0.0379, 0.5901], ["C", "2a", 0.1259, 0.0541, 0.7252], ["C", "2a", 0.2064, 0.4832, 0.6527], ["C", "2a", 0.2821, 0.8665, 0.0144], ["C", "2a", 0.2868, 0.9135, 0.8749], ["C", "2a", 0.3165, 0.7822, 0.1429], ["C", "2a", 0.3113, 0.9139, 0.5977], ["C", "2a", 0.3098, 0.929, 0.7318], ["C", "2a", 0.3784, 0.8437, 0.9386], ["C", "2a", 0.3925, 0.7676, 0.0687], ["C", "2a", 0.406, 0.8597, 0.6669], ["C", "2a", 0.4192, 0.8622, 0.8045], ["H", "2a", -0.0264, 0.614, 0.737], ["H", "2a", 0.0041, 0.0609, -0.0014], ["H", "2a", 0.0257, 0.9651, 0.3813], ["H", "2a", 0.0512, 0.0784, 0.5353], ["H", "2a", 0.0525, 0.1112, 0.7744], ["H", "2a", 0.1071, 0.7051, 0.3497], ["H", "2a", 0.1211, 0.5915, 0.8695], ["H", "2a", 0.1073, 1.0001, 0.8746], ["H", "2a", 0.3453, 0.5688, 0.6271], ["H", "2a", 0.3637, 0.3888, 0.6512], ["H", "2a", 0.3612, 0.5335, 0.7667], ["H", "2a", 0.4078, 0.7074, 0.1847], ["H", "2a", 0.4497, 0.2554, 0.0691], ["H", "2a", 0.4412, 0.2656, 0.3273], ["H", "2a", 0.4565, 0.1787, 0.9486], ["O", "2a", 0.0597, 0.9014, 0.2391], ["O", "2a", 0.3815, 0.2621, 0.1967], ["Br", "2a", 0.4488, 0.8168, 0.5107]], "relaxed_in": "r²SCAN+rVV10", "starting_structure": "a measured one from the Crystallography Open Database"}, "values": {"band_gap_eV": 2.72, "gap_type": "direct", "valence_top_at": "zone-boundary point k = (0, 0, 0.5)", "conduction_bottom_at": "zone-boundary point k = (0, 0, 0.5)", "least_direct_gap_eV": 2.72, "band_gap_with_spin_orbit_eV": 2.72}, "ground_state": {"method": "r²SCAN+rVV10", "program": "dft", "energy_above_hull_meV_per_atom": 203, "band_gap_eV": 2.08, "magnetic_order": "none"}, "notes_on_the_results": {"notes": ["The valence bands are as high at Γ, to within 0.01 eV.", "Spin–orbit coupling doesn't change the gap in r²SCAN on this structure, and so is taken not to change HSE06's."]}, "run_times": {"this_property": ["HSE06 single point with band energies (70 atoms, 24 k-points, bands at 4 k-points): 90 s on 32 vCPUs (Intel Xeon).", "r²SCAN single point, 2 runs (70 atoms): 10 s (16 k-points) and 22 s (60 k-points) on 16 vCPUs (AMD EPYC).", "r²SCAN single point with band energies, 2 runs (70 atoms, 16 k-points): 19 s (bands at 22 k-points) and 26 s (bands at 55 k-points) on 16 vCPUs (AMD EPYC).", "r²SCAN+SOC single point with band energies (70 atoms, 16 k-points, with a search for the band edges over many further k-points): 2.1 min on 16 vCPUs (AMD EPYC).", "Together these used 1.7 vCPU-hours.", "Of these, the runs added for a study of the band edges with spin–orbit coupling (methods run: r²SCAN, r²SCAN+SOC) used 54 vCPU-minutes.", "A calculation may also rest on runs that weren't added for it."]}}